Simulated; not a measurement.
{"formula": "Mg2Te2O7", "space_group": "Cm", "property": "Bader charges", "method": {"name": "r²SCAN, with Bader's analysis of the density", "program": "our DFT code", "known_error": "In our tests on over 100 crystals, our DFT code's and VASP's mean charges of an element differed by 0.01 e in the median, and by about 0.3 e at most, in perchlorates, where our DFT code's match a calculation with all the electrons."}, "notes": ["Sites are numbered by element in the order of the structure's list, and are given only where an element's atoms differ by 0.05 e or more.", "A Bader charge is not an oxidation state: in a salt it's usually smaller, and in an alloy it also counts how the atoms share the space.", "Our own script averages the atoms' charges, and gives any maximum of the density on a bond between two like atoms of a non-metal or metalloid to those atoms.", "The values leave out spin–orbit coupling.", "The remaining notes are on the crystal's structure and ground state.", "The gap in r²SCAN is typically 20 to 30% too narrow, by our tests."], "structure": {"cell": {"a": 6.773, "b": 8.132, "c": 5.298, "beta": 96.07}, "sites": [["Mg", "4b", 0, 0.1984, 0], ["Te", "2a", 0.2654, 0, 0.567], ["Te", "2a", 0.7218, 0, 0.371], ["O", "2a", 0.0524, 0, 0.3054], ["O", "2a", 0.0801, 0, 0.8094], ["O", "2a", 0.4293, 0, 0.2801], ["O", "4b", 0.2349, 0.3285, 0.1356], ["O", "4b", 0.386, 0.1922, 0.6793]], "relaxed_in": "r²SCAN", "starting_structure": "a calculated one from the Alexandria database"}, "values": {"mean_charges_e": {"Mg": 1.77, "Te": 2.89, "O": -1.33}, "charges_of_unlike_sites_e": {"Te1": 3.35, "Te2": 2.43, "O1": -1.29, "O2": -1.4, "O3": -1.24, "O4": -1.4, "O5": -1.3}, "mean_basin_volumes_Å3": {"Mg": 5.0, "Te": 13.9, "O": 15.3}}, "ground_state": {"method": "r²SCAN", "program": "our DFT code", "energy_above_hull_meV_per_atom": 59, "magnetic_order": "none"}, "run_times": {"this_property": ["Our DFT code, r²SCAN single point with Bader charges (11 atoms, 288 k-points): 33 s on 4 vCPUs (AMD EPYC)."]}}